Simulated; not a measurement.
{"material": "amorphous Sb₄₇Te₅₃", "family": "selector and phase-change alloys", "design": {"base": "Te", "second": "Sb", "second_percent": 47, "third": null, "third_percent": 0, "fourth": null, "fourth_percent": 0}, "nominal_atomic_percent": {"Sb": 47.0, "Te": 53.0}, "method": "One cell of this glass, which learned potentials quenched from the melt and DFT then relaxed. One cell's values scatter about the glass's. The melts were cooled under a load, which was chosen to bring six trial glasses near their measured densities. So fast a quench leaves more disorder than a real glass has, and the composition may really crystallise or unmix. VASP then calculated the cells in r²SCAN+rVV10 at one k-point, without spin. A cell counts as relaxed if no force is over 0.15 eV/Å. A learned potential proposes how the ions follow a strain or a field, and directions in which it slides are pinned. That can leave one cell's modulus a fifth too high. The moduli are Voigt's averages, an upper bound. Neighbours are counted within 0.4 Å of the sum of their covalent radii but not across four-membered rings, and their means are over the atoms. The mean bond length averages each kind of bond's median. The formation energy is from the elements' crystals and molecules, whose runs had their own cutoff and k-meshes, with no correction. The electrons' responses are plain r²SCAN's. The spectrum is of independent electrons on a finer mesh, with the empty bands raised by HSE06's shift. Tauc's line is fitted where α is 100,000 to 400,000 per cm. The index is at 1550 nm, from that spectrum alone. The index leaves out the defects' absorption, below the Tauc gap or under 0.25 eV in r²SCAN. A nearly gapless cell's index can be a fifth from the others'.", "check_against_measurements": {"summary": "Against measurements on chalcogenide films and glasses, this method's mean error, and its root-mean-square error in a change, were: density 3% low and 4% (32 cases, and 1 with no value); Young's modulus 14% low and 20% (32 cases); index 7% high and 11% (18 cases); dielectric constant κ 4% high and 24% (8 cases, and 2 with no value); Tauc gap 22% low and 29% (27 cases). Over amorphous materials of all sorts, they were 1% high and 2% for 50 bond lengths, and 1% high and 13% for 53 coordination numbers. Between like materials the Tauc gap did no better than predicting no change. There were too few cases to judge dielectric constant κ. No formation energy or thermal conductivity was compared.", "properties": {"density": {"bar": "met", "least_change_taken_as_resolved": "10%"}, "Young's modulus": {"bar": "missed, with an error in a change of 20%, against a bar of 13% and 44% for predicting no change", "least_change_taken_as_resolved": "22%"}, "refractive index": {"bar": "missed, with an error in a change of 11%, against a bar of 3.5% and 22% for predicting no change", "least_change_taken_as_resolved": "13%"}, "mean bond length": {"bar": "missed, with an error in a change of 2.7% among films, against a bar of 2% and 22% for predicting no change", "least_change_taken_as_resolved": "4%"}, "mean coordination number": {"bar": "missed, with an error in a change of 13% (15% among films), against a bar of 10% and 69% for predicting no change", "least_change_taken_as_resolved": "17%"}}, "failed": {"Tauc gap, between like materials": "an error in a change of 29%, against a bar of 9% and 24% for predicting no change"}}, "atoms_in_the_cell": {"Sb": 46, "Te": 52}, "density_g_per_cm3": 5.981, "youngs_modulus_gpa": 23.222, "mean_coordination": 2.633, "mean_bond_length_angstrom": 2.888, "formation_energy_ev_per_atom": 0.018, "bulk_modulus_gpa": 18.601, "shear_modulus_gpa": 8.987, "failures": [], "structure_from_the_learned_potential": {"cubic_cell_side_angstrom": 14.818, "positions_angstrom": {"Sb": [[3.802, 12.187, 0.489], [0.659, 12.461, 9.731], [6.119, 8.464, 9.122], [4.554, 0.246, 3.718], [3.247, 11.715, 8.745], [7.655, 14.242, 1.129], [14.058, 6.467, 7.024], [4.895, 5.929, 8.339], [14.803, 12.217, 6.884], [7.495, 10.72, 5.314], [12.066, 11.861, 12.243], [1.779, 0.095, 12.701], [11.952, 0.363, 4.851], [0.819, 3.066, 0.59], [4.969, 6.984, 5.298], [13.804, 0.496, 13.341], [7.629, 3.787, 5.098], [10.192, 9.386, 13.817], [10.833, 11.601, 5.979], [6.2, 6.212, 0.523], [12.978, 2.087, 8.33], [4.857, 2.278, 14.388], [7.176, 11.964, 9.268], [11.079, 6.05, 3.77], [12.297, 6.245, 1.138], [9.65, 4.735, 8.723], [0.363, 7.523, 13.019], [2.248, 6.778, 9.191], [13.554, 12.355, 14.694], [3.232, 11.118, 4.578], [0.425, 8.993, 2.217], [10.016, 5.081, 12.945], [4.577, 9.813, 12.872], [4.411, 0.917, 9.184], [3.549, 9.251, 10.205], [0.724, 0.278, 3.564], [11.167, 14.18, 7.47], [13.412, 4.63, 4.842], [11.356, 13.353, 1.51], [8.231, 1.42, 11.78], [1.556, 3.485, 6.216], [11.766, 8.274, 10.578], [9.298, 12.674, 12.882], [5.989, 4.623, 10.771], [5.93, 8.939, 1.619], [8.699, 0.614, 6.674]], "Te": [[8.224, 6.106, 6.531], [9.249, 13.68, 10.123], [4.819, 12.99, 10.786], [3.644, 4.719, 0.289], [7.645, 8.206, 3.775], [13.527, 1.54, 1.936], [13.195, 9.551, 0.328], [13.602, 8.901, 4.64], [14.564, 9.045, 10.646], [1.807, 12.106, 13.034], [6.479, 1.9, 1.995], [14.659, 3.128, 12.693], [12.661, 10.536, 7.812], [0.253, 5.618, 1.649], [1.32, 11.693, 2.426], [9.007, 9.978, 7.602], [5.181, 9.913, 6.689], [11.486, 3.719, 0.234], [10.662, 2.756, 11.191], [1.418, 0.392, 9.811], [11.375, 3.218, 6.281], [5.959, 7.318, 12.699], [9.795, 0.628, 14.311], [9.25, 7.158, 0.395], [1.494, 9.796, 6.564], [3.745, 2.788, 11.202], [12.931, 12.624, 3.871], [2.886, 14.808, 1.331], [2.496, 8.788, 14.477], [9.357, 11.329, 1.025], [12.653, 14.306, 10.951], [14.758, 0.759, 6.545], [8.104, 10.156, 12.04], [7.179, 2.567, 9.131], [2.396, 2.595, 3.552], [5.717, 12.438, 2.968], [2.076, 6.256, 5.486], [5.455, 4.758, 3.578], [10.979, 9.157, 3.828], [11.382, 7.046, 7.959], [8.576, 6.597, 10.538], [9.254, 14.597, 4.022], [5.985, 13.701, 13.757], [14.786, 4.368, 8.86], [2.819, 13.67, 5.865], [2.284, 5.811, 11.84], [12.533, 5.922, 11.869], [7.29, 3.597, 13.508], [4.198, 2.857, 6.984], [9.476, 3.836, 2.921], [3.612, 8.205, 3.045], [6.587, 13.562, 6.947]]}}, "structure_relaxed_by_dft": {"cubic_cell_side_angstrom": 15.033, "positions_angstrom": {"Sb": [[3.843, 12.485, 0.581], [0.688, 12.554, 10.025], [5.986, 8.54, 9.227], [4.355, 0.41, 3.958], [3.369, 11.904, 9.125], [7.655, 14.476, 1.36], [14.438, 6.165, 6.459], [4.745, 6.098, 8.347], [15.026, 12.278, 7.199], [7.583, 11.344, 5.496], [12.135, 12.058, 12.608], [2.138, 0.046, 12.714], [12.065, 0.321, 5.053], [1.11, 3.219, 0.449], [5.71, 7.448, 5.248], [14.46, 0.541, 13.72], [7.889, 3.898, 4.94], [10.181, 9.571, 14.159], [11.016, 11.47, 6.157], [6.59, 6.782, 0.616], [12.756, 1.904, 8.356], [4.93, 2.144, 14.567], [7.354, 12.305, 9.56], [11.451, 5.851, 3.568], [12.637, 6.083, 0.924], [9.915, 5.26, 8.685], [0.393, 7.612, 13.171], [1.964, 6.797, 9.182], [13.697, 12.449, 15.015], [3.223, 11.306, 4.744], [0.456, 9.144, 2.178], [10.192, 4.949, 12.946], [4.737, 9.923, 13.08], [4.759, 1.015, 8.963], [3.491, 9.401, 10.528], [0.518, 0.0, 3.561], [11.209, 14.502, 7.693], [13.595, 4.125, 4.512], [11.628, 13.674, 1.667], [8.235, 1.342, 12.159], [2.089, 3.292, 6.436], [11.778, 8.314, 10.77], [9.332, 12.803, 13.308], [5.936, 4.658, 10.692], [6.024, 9.5, 1.642], [8.84, 0.824, 6.739]], "Te": [[8.535, 6.278, 6.324], [9.472, 13.891, 10.513], [5.063, 13.442, 10.947], [3.544, 4.583, 0.068], [7.857, 8.832, 3.714], [13.368, 1.268, 2.104], [13.273, 9.672, 0.465], [14.005, 8.961, 4.696], [14.591, 9.175, 10.935], [1.943, 12.329, 13.252], [6.369, 1.943, 2.044], [0.021, 3.203, 12.832], [12.792, 10.867, 8.264], [0.205, 5.487, 1.946], [1.29, 11.812, 2.45], [9.04, 10.045, 7.643], [5.283, 10.448, 6.886], [11.752, 3.588, 15.01], [10.579, 2.665, 11.253], [1.454, 0.252, 9.956], [11.409, 3.336, 6.293], [5.744, 7.266, 13.017], [9.803, 0.55, 14.667], [9.447, 7.156, 0.401], [1.579, 9.919, 6.879], [3.553, 2.938, 10.686], [13.125, 12.864, 4.085], [2.791, 15.024, 1.372], [2.424, 8.998, 14.592], [9.441, 11.494, 1.144], [12.822, 14.639, 11.634], [14.71, 0.843, 6.613], [8.202, 10.232, 12.242], [7.281, 2.448, 9.393], [2.148, 2.474, 3.644], [5.609, 12.67, 3.165], [2.137, 6.025, 5.543], [5.645, 5.11, 3.663], [11.283, 9.287, 4.292], [11.733, 7.382, 8.078], [8.552, 6.744, 10.663], [9.338, 14.76, 4.147], [6.063, 13.888, 14.122], [0.093, 4.619, 8.804], [2.688, 13.891, 5.932], [2.236, 5.885, 11.852], [12.646, 5.901, 11.904], [7.168, 3.679, 13.614], [4.872, 2.561, 6.409], [9.685, 3.846, 2.698], [3.852, 8.37, 3.134], [6.819, 13.902, 7.164]]}}, "run_times": ["melt and quench on a learned NEP in LAMMPS, and an anneal on PET-MAD-S 1.6, 6 runs (98 to 102 atoms): 1,184 to 1,367 s each on 4 vCPUs (AMD EPYC).", "r²SCAN+rVV10 relaxation in VASP, 6 runs (98 to 102 atoms): 557 to 2,833 s each on 16 vCPUs (AMD EPYC, Intel Xeon).", "r²SCAN response to a field in VASP, with no result: 126 s on 16 vCPUs (AMD EPYC).", "r²SCAN+rVV10 elastic constants in VASP, 6 runs (98 to 102 atoms): 858 to 1,940 s each on 16 vCPUs (AMD EPYC).", "HSE06 levels in VASP, 4 runs (98 to 102 atoms): 143 to 239 s each on 16 vCPUs (AMD EPYC, Intel Xeon).", "r²SCAN optical spectrum in VASP, 4 runs (98 to 102 atoms): 782 to 979 s each on 16 vCPUs (AMD EPYC).", "r²SCAN response to a field in VASP, 3 runs (98 to 102 atoms): 2,809 to 7,006 s each on 16 vCPUs (AMD EPYC, Intel Xeon).", "r²SCAN+rVV10 force constants in VASP, 2 runs (98 to 102 atoms): 483 to 1,043 s each on 16 vCPUs (AMD EPYC)."]}